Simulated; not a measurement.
{"material": "amorphous SiO₂/largely crystalline HfO₂ with an oxide layer of 50% Mo and 50% Pm", "family": "dipole layers between amorphous silica and largely crystalline hafnia", "design": {"dopant": "Mo", "codopant": "Pm", "share": 50}, "added_cations_1e14_per_cm2": {"Mo": 3.63, "Pm": 3.63}, "method": "Learned potentials made this structure. NEP89 quenched the two films, and PET-MAD relaxed them, and then, with every mass set to 25 u, melted the middle of the stack at 5000 K, held it at 3200 K for 4.5 ps, cooled it to 1400 K in 9 ps and then to 100 K, and relaxed it. r²SCAN in our DFT code at 500 eV (PAW, Γ point, dipole correction) then relaxed it for up to 12 steps, towards 0.12 eV/Å. Atoms tagged 0 stayed where the potentials put them, and those tagged 2 moved as one body. The undoped stacks' and crystalline oxides' values were calculated beforehand in our DFT code, with the same PAW files. A threshold shift is the vacuum step of a blank, which is the same stack with a layer of HfO₂, less this stack's. The learned potential is poor for open 4f shells, so it melted La in place of Pm, and only the DFT relaxation tells the two apart. There Pm is trivalent, with its 4f electrons held in the core, so their levels are left out of the gap.", "check_against_measurements": "This method missed its check: for six elements, differences between mean shifts were 0.32 V off, where 0.25 was allowed and predicting no change gives 0.44. That supports a large change's direction, and not its size. The other quantities are unchecked. No measured shift was compared for Mo. No measured shift was compared for Pm.", "limits": "There is no silicon channel, gate metal or fixed charge, and the layer was put at the interface by hand. The potentials have no explicit long-range electrostatics. PET-MAD's energies favour large dipoles more than r²SCAN's do, so it probably exaggerates differences between layers. The slab's free faces can set its gap. The melt's height is fixed by an assumed volume for each oxide, which the added thickness mostly repeats.", "note": "This is one small glass. Its step scatters from glass to glass by 0.6 to 1.2 V, depending on the layer, so only the mean of many is a prediction. A state's shares are as our DFT code divides it among the atoms, and another division would give other shares.", "caution": "Some of these results are doubtful; see the notes after them.", "zero_of_the_shifts": "The blank only adds HfO₂ to HfO₂, which should shift nothing, yet its vacuum step lies 0.26 ± 0.05 V from that of the stack with no layer, for an unknown cause. So the zero of these shifts is unsure by about that much, and those from the blank were mostly more negative than the measured ones.", "threshold_shift_of_all_cells_V": {"mean": -0.366, "standard_error": 0.074, "cells": 124, "mean_from_the_stack_with_no_layer": -0.095}, "r2SCAN": {"vacuum_step_hafnia_less_silica_eV": -0.601, "slab_gap_eV": 2.27, "highest_filled_state_shares": {"O": 0.94, "Si": 0.0, "Hf": 0.05, "Pm": 0.0, "Mo": 0.0}, "lowest_empty_state_shares": {"O": 0.37, "Si": 0.0, "Hf": 0.03, "Pm": 0.02, "Mo": 0.58}, "threshold_shift_V": -0.992, "largest_force_left_eV_per_angstrom": 0.096, "dopants": {"Mo": {"effective_coordination_number": 4.26, "oxygen_bond_angstrom": 1.795, "share_of_its_oxygens_on_Si": 0.0, "share_of_its_oxygens_on_Hf": 0.5}, "Pm": {"effective_coordination_number": 5.27, "oxygen_bond_angstrom": 2.315, "share_of_its_oxygens_on_Si": 0.14, "share_of_its_oxygens_on_Hf": 0.48}}, "Si_O_Si_bridges": 47, "oxygens_on_one_Si": 2, "O_O_bonds": 0}, "structure_from_the_learned_potentials": {"cell_angstrom": [10.5, 10.5, 30.0], "elements": "O O O Si O Si O Si O O O Si Si O Si O Si O O Si O O O Si Si O O O Si Si O Si O Si O Si O Si O Si O O Si O Si O O O O Si O O O O O O O O O O Si O Si O Si O O O O O Si O O O O O Hf O Hf Hf Hf Hf O O O O Hf O O Hf O O Hf O O Hf O O Hf O O O Hf O O O O Hf O Hf Hf O O O Hf O Hf O Hf O Hf O O Hf O O O O O O O O O O Hf Hf O Hf O Hf O O Hf O O O O O Pm Mo O O Mo O O Pm O O O O Pm Mo Mo O O O O O Pm O", "tags": "00010110010111000001011011011100011010101001101101001010110000110101000111112111221121212222221222112111212122122211121211122221211211212212211211111111111111111111111111", "positions_angstrom": [[5.747, 2.725, 7.571], [1.735, 3.892, 5.603], [0.318, 4.396, 7.749], [6.225, 3.12, 9.041], [6.294, 5.914, 7.431], [4.938, 4.07, 11.529], [1.534, 3.876, 10.07], [0.259, 4.372, 6.122], [9.318, 0.576, 5.341], [8.461, 5.763, 12.19], [5.131, 6.697, 5.336], [0.543, 8.752, 11.778], [0.743, 5.004, 9.19], [1.869, 2.414, 12.427], [8.843, 1.992, 6.001], [10.344, 5.91, 5.718], [7.461, 5.685, 8.533], [9.013, 8.357, 5.981], [1.593, 8.544, 7.705], [6.484, 9.17, 10.988], [6.5, 4.325, 5.38], [5.653, 8.883, 9.657], [9.896, 9.914, 12.166], [5.953, 2.95, 5.982], [1.687, 7.938, 9.187], [6.642, 7.85, 11.928], [3.918, 0.04, 8.568], [10.035, 5.526, 10.176], [10.044, 5.838, 11.782], [4.258, 8.96, 8.891], [9.634, 3.344, 5.511], [9.035, 6.769, 6.183], [1.346, 0.962, 8.373], [1.851, 3.812, 11.675], [5.517, 2.63, 12.156], [6.416, 5.857, 5.802], [0.551, 8.555, 10.16], [2.049, 9.017, 6.222], [6.573, 1.79, 9.895], [10.226, 0.905, 8.404], [7.194, 6.422, 9.927], [4.352, 7.884, 7.674], [3.193, 3.701, 6.331], [1.661, 6.33, 9.028], [7.065, 6.314, 11.538], [0.735, 9.336, 5.365], [3.09, 8.393, 9.857], [5.896, 5.291, 11.98], [9.304, 1.963, 7.57], [6.454, 1.469, 11.488], [8.743, 6.346, 7.756], [9.842, 10.011, 7.677], [0.709, 4.829, 12.386], [4.4, 3.028, 5.418], [7.95, 9.648, 10.496], [3.531, 5.275, 6.812], [5.078, 3.899, 9.907], [3.395, 4.409, 11.915], [7.236, 1.981, 5.666], [2.794, 10.474, 6.33], [9.833, 9.723, 6.077], [7.792, 6.409, 5.228], [8.947, 0.255, 11.127], [8.019, 1.317, 11.974], [3.943, 6.858, 6.438], [9.794, 0.966, 9.966], [7.516, 4.09, 8.85], [10.446, 7.327, 12.329], [2.828, 7.73, 5.624], [3.059, 2.506, 7.453], [2.815, 0.906, 7.682], [5.802, 10.48, 11.745], [5.48, 4.361, 17.357], [5.774, 2.79, 21.076], [4.827, 4.356, 14.586], [9.6, 7.506, 16.353], [0.448, 5.622, 24.342], [8.806, 1.029, 15.351], [9.043, 3.82, 19.194], [0.505, 1.532, 20.694], [2.199, 8.287, 23.237], [7.447, 5.623, 24.342], [0.494, 2.948, 15.238], [9.269, 8.024, 21.081], [7.448, 6.876, 22.758], [2.288, 2.803, 21.158], [9.197, 8.286, 23.24], [7.41, 5.068, 19.141], [7.445, 4.152, 22.954], [5.694, 3.036, 23.244], [0.446, 9.402, 22.954], [9.196, 4.475, 24.769], [7.448, 0.371, 24.348], [7.445, 1.625, 22.766], [5.553, 0.256, 20.815], [0.447, 0.37, 24.348], [5.702, 9.724, 24.77], [2.197, 4.473, 24.772], [7.694, 1.117, 17.276], [2.044, 0.365, 20.476], [7.45, 9.404, 22.951], [1.45, 6.224, 16.12], [7.605, 6.525, 20.604], [9.703, 5.006, 17.494], [5.692, 1.668, 24.721], [2.31, 7.975, 21.025], [2.195, 6.916, 24.71], [0.602, 6.83, 20.594], [5.697, 6.918, 24.712], [3.946, 5.623, 24.34], [5.639, 4.144, 19.477], [3.944, 4.15, 22.952], [9.195, 9.722, 24.772], [9.198, 1.666, 24.721], [3.906, 6.596, 20.814], [9.159, 10.076, 17.296], [3.081, 1.769, 17.42], [2.194, 1.663, 24.723], [9.04, 9.198, 19.171], [5.694, 4.477, 24.766], [3.819, 1.282, 20.609], [3.988, 5.393, 19.206], [7.524, 7.874, 19.123], [2.195, 3.033, 23.247], [0.447, 6.875, 22.757], [3.947, 6.876, 22.757], [2.199, 9.721, 24.768], [0.714, 0.177, 15.052], [9.199, 6.916, 24.714], [7.324, 0.017, 19.003], [2.146, 5.441, 21.085], [0.447, 1.623, 22.765], [1.264, 5.871, 18.833], [5.776, 5.503, 20.979], [9.195, 3.035, 23.246], [2.282, 4.171, 19.481], [3.944, 1.624, 22.765], [5.7, 8.287, 23.238], [9.456, 5.489, 20.449], [3.949, 0.37, 24.348], [3.952, 9.403, 22.954], [0.495, 3.104, 19.388], [7.292, 1.338, 20.65], [0.447, 4.15, 22.955], [3.914, 2.777, 19.181], [0.048, 7.883, 18.749], [1.185, 1.148, 17.426], [7.248, 2.529, 18.917], [9.318, 9.228, 14.91], [5.623, 8.956, 15.498], [8.976, 2.769, 21.022], [7.075, 8.468, 14.612], [0.178, 6.45, 17.318], [9.406, 0.292, 20.388], [7.516, 4.961, 15.419], [2.57, 4.265, 15.211], [1.851, 9.198, 12.525], [3.329, 1.912, 15.488], [6.197, 10.226, 16.638], [2.428, 3.704, 17.371], [5.428, 9.146, 18.974], [6.146, 4.014, 15.756], [10.449, 1.558, 16.1], [4.35, 9.565, 14.452], [9.323, 2.361, 17.464], [3.956, 0.357, 18.562], [5.019, 7.765, 16.609], [5.463, 7.996, 21.008], [2.638, 0.555, 13.598], [6.571, 2.27, 15.955]]}, "structure_after_r2SCAN": {"cell_angstrom": [10.5, 10.5, 30.0], "elements": "O O O Si O Si O Si O O O Si Si O Si O Si O O Si O O O Si Si O O O Si Si O Si O Si O Si O Si O Si O O Si O Si O O O O Si O O O O O O O O O O Si O Si O Si O O O O O Si O O O O O Hf O Hf Hf Hf Hf O O O O Hf O O Hf O O Hf O O Hf O O Hf O O O Hf O O O O Hf O Hf Hf O O O Hf O Hf O Hf O Hf O O Hf O O O O O O O O O O Hf Hf O Hf O Hf O O Hf O O O O O Pm Mo O O Mo O O Pm O O O O Pm Mo Mo O O O O O Pm O", "tags": "00010110010111000001011011011100011010101001101101001010110000110101000111112111221121212222221222112111212122122211121211122221211211212212211211111111111111111111111111", "positions_angstrom": [[5.747, 2.725, 7.571], [1.735, 3.892, 5.603], [0.318, 4.396, 7.749], [6.223, 3.122, 9.043], [6.294, 5.914, 7.431], [4.931, 4.069, 11.512], [1.542, 3.869, 10.009], [0.259, 4.372, 6.122], [9.318, 0.576, 5.341], [8.464, 5.742, 12.163], [5.131, 6.697, 5.336], [0.528, 8.741, 11.778], [0.736, 5.011, 9.182], [1.817, 2.353, 12.288], [8.843, 1.992, 6.001], [10.344, 5.91, 5.718], [7.461, 5.685, 8.533], [9.013, 8.357, 5.981], [1.593, 8.544, 7.705], [6.487, 9.163, 10.976], [6.5, 4.325, 5.38], [5.639, 8.863, 9.659], [9.831, 9.866, 12.174], [5.953, 2.95, 5.982], [1.668, 7.95, 9.193], [6.662, 7.849, 11.921], [3.918, 0.04, 8.568], [10.019, 5.495, 10.159], [10.046, 5.811, 11.765], [4.248, 8.956, 8.895], [9.634, 3.344, 5.511], [9.035, 6.769, 6.183], [1.346, 0.962, 8.373], [1.843, 3.774, 11.606], [5.54, 2.646, 12.136], [6.416, 5.857, 5.802], [0.53, 8.583, 10.147], [2.049, 9.017, 6.222], [6.573, 1.787, 9.88], [10.226, 0.905, 8.404], [7.198, 6.426, 9.92], [4.352, 7.884, 7.674], [3.193, 3.701, 6.331], [1.638, 6.344, 9.026], [7.069, 6.311, 11.534], [0.735, 9.336, 5.365], [3.078, 8.385, 9.851], [5.88, 5.3, 11.945], [9.304, 1.963, 7.57], [6.456, 1.468, 11.476], [8.743, 6.346, 7.756], [9.842, 10.011, 7.677], [0.73, 4.801, 12.346], [4.4, 3.028, 5.418], [7.941, 9.647, 10.451], [3.531, 5.275, 6.812], [5.066, 3.897, 9.886], [3.375, 4.366, 11.874], [7.236, 1.981, 5.666], [2.794, 10.474, 6.33], [9.833, 9.723, 6.077], [7.792, 6.409, 5.228], [8.936, 0.236, 11.11], [8.024, 1.309, 11.953], [3.943, 6.858, 6.438], [9.808, 0.952, 9.968], [7.516, 4.09, 8.85], [10.487, 7.287, 12.282], [2.828, 7.73, 5.624], [3.059, 2.506, 7.453], [2.815, 0.906, 7.682], [5.817, 10.478, 11.723], [5.518, 4.926, 17.124], [5.725, 3.162, 20.817], [4.608, 4.682, 14.436], [9.714, 7.87, 16.006], [0.394, 5.991, 24.071], [8.691, 1.384, 15.134], [8.998, 4.204, 18.955], [0.457, 1.901, 20.429], [2.145, 8.655, 22.966], [7.392, 5.992, 24.071], [0.414, 3.19, 14.986], [9.209, 8.4, 20.802], [7.394, 7.244, 22.487], [2.259, 3.167, 20.876], [9.143, 8.655, 22.969], [7.371, 5.445, 18.93], [7.391, 4.52, 22.683], [5.64, 3.404, 22.973], [0.392, 9.77, 22.683], [9.141, 4.844, 24.498], [7.394, 0.739, 24.077], [7.391, 1.993, 22.495], [5.529, 0.628, 20.571], [0.393, 0.738, 24.077], [5.648, 10.092, 24.498], [2.143, 4.842, 24.5], [7.607, 1.534, 17.025], [1.984, 0.727, 20.254], [7.396, 9.772, 22.68], [1.425, 6.368, 15.833], [7.54, 6.913, 20.337], [9.597, 5.389, 17.228], [5.638, 2.036, 24.449], [2.244, 8.338, 20.755], [2.141, 7.284, 24.438], [0.548, 7.191, 20.314], [5.643, 7.287, 24.441], [3.892, 5.991, 24.069], [5.592, 4.524, 19.227], [3.889, 4.518, 22.681], [9.141, 10.09, 24.501], [9.144, 2.034, 24.449], [3.835, 6.97, 20.541], [9.062, 10.414, 17.018], [2.997, 2.027, 17.2], [2.14, 2.031, 24.452], [9.002, 9.548, 18.912], [5.64, 4.846, 24.495], [3.771, 1.629, 20.355], [3.926, 5.727, 18.96], [7.47, 8.254, 18.844], [2.141, 3.401, 22.976], [0.392, 7.243, 22.486], [3.893, 7.244, 22.486], [2.145, 10.089, 24.496], [0.566, 0.404, 14.848], [9.145, 7.285, 24.443], [7.294, 0.404, 18.747], [2.076, 5.802, 20.798], [0.393, 1.991, 22.494], [1.241, 6.23, 18.538], [5.707, 5.876, 20.727], [9.141, 3.403, 22.975], [2.248, 4.51, 19.204], [3.89, 1.992, 22.494], [5.646, 8.655, 22.967], [9.415, 5.865, 20.195], [3.895, 0.739, 24.076], [3.897, 9.771, 22.682], [0.441, 3.485, 19.126], [7.249, 1.726, 20.392], [0.393, 4.518, 22.684], [3.898, 3.1, 18.894], [-0.016, 8.217, 18.452], [1.093, 1.409, 17.226], [7.191, 2.923, 18.656], [9.145, 9.604, 14.788], [5.508, 9.324, 15.416], [8.93, 3.142, 20.763], [6.956, 8.832, 14.532], [0.173, 6.753, 17.02], [9.376, 0.663, 20.11], [7.311, 5.475, 14.973], [2.411, 4.438, 14.975], [1.823, 9.247, 12.49], [3.207, 2.1, 15.267], [6.031, 10.722, 16.406], [2.378, 3.962, 17.115], [5.466, 9.579, 18.794], [6.037, 4.484, 15.507], [10.358, 1.837, 15.905], [4.194, 9.768, 14.342], [9.284, 2.696, 17.242], [3.876, 0.643, 18.37], [4.982, 8.224, 16.661], [5.404, 8.365, 20.71], [2.445, 0.628, 13.587], [6.536, 2.768, 15.758]]}, "notes_on_the_results": {"known_limit": "Where our DFT code holds a lanthanide's 4f shell in the core, it uses pslibrary's PAW files with an added f projector. That projector was set by agreement with VASP, so a repeat in VASP isn't wholly independent. "}, "run_times": ["melt and quench of 2 cells with the learned potential PET-MAD, 64 runs (170 atoms): 2,472 to 7,018 s each on 4 vCPUs (AMD EPYC, Intel Xeon).", "r²SCAN relaxation in our DFT code, 126 runs (170 atoms): 130 to 1,284 s each on 16 vCPUs (AMD EPYC, Intel Xeon).", "HSE06 single point in our DFT code, 4 runs (170 atoms): 498 to 1,972 s each on 16 vCPUs (AMD EPYC, Intel Xeon)."]}